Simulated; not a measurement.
{"formula": "BaPb2S3", "space_group": "Immm", "property": "Bader charges", "method": {"name": "r²SCAN+rVV10, with Bader's analysis of the density", "program": "our DFT code", "known_error": "In our tests on over 100 crystals, our DFT code's and VASP's mean charges of an element differed by 0.01 e in the median, and by about 0.3 e at most, in perchlorates, where our DFT code's match a calculation with all the electrons."}, "notes": ["A Bader charge is not an oxidation state: in a salt it's usually smaller, and in an alloy it also counts how the atoms share the space.", "Our own script averages the atoms' charges, and gives any maximum of the density on a bond between two like atoms of a non-metal or metalloid to those atoms.", "The values leave out spin–orbit coupling.", "The remaining notes are on the crystal's structure and ground state.", "Without spin–orbit coupling, the gap in r²SCAN+rVV10 of a compound of Pb, Bi or Po can be far wider than the real one, as it is in PbTe and Bi₂Te₃.", "With spin–orbit coupling a gap in r²SCAN+rVV10 is usually too narrow, so it needn't be nearer the real one than the gap without."], "values": {"mean_charges_e": {"Ba": 1.45, "Pb": 1.04, "S": -1.18}, "mean_basin_volumes_Å3": {"Ba": 26.2, "Pb": 25.5, "S": 30.9}}, "structure": {"cell": {"a": 4.299, "b": 6.104, "c": 12.947}, "sites": [["Ba", "2a", 0, 0, 0], ["Pb", "4i", 0, 0, 0.3332], ["S", "2d", 0.5, 0, 0.5], ["S", "4j", 0.5, 0, 0.176]], "relaxed_in": "r²SCAN+rVV10", "starting_structure": "a calculated one from the Alexandria database"}, "ground_state": {"method": "r²SCAN+rVV10", "program": "our DFT code", "energy_above_hull_meV_per_atom": 10, "magnetic_order": "none"}, "run_times": {"this_property": ["Our DFT code, r²SCAN+rVV10 single point with Bader charges (6 atoms, 240 k-points): 21 s on 4 vCPUs (Intel Xeon)."]}}